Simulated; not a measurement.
{"formula": "Ca2V2O7(O2)", "space_group": "C2/c", "property": "band gap and magnetic moments under pressure", "method": {"name": "r²SCAN, from cells of slightly less and more volume with the shape and atoms relaxed, at 0 K", "program": "dft", "known_error": "In our tests of r²SCAN on nine mostly stiff crystals without moments, the gap's dE/d ln V was on average 1.0 eV from the measured one and its dE/dP 7 meV per GPa, though a soft crystal's error per GPa can be many times that, and those tests say nothing of a magnet's slopes."}, "notes": ["The remaining notes are on the crystal's structure and ground state.", "Where the moments lie on non-metals, the gap in r²SCAN can be far narrower than a hybrid functional's.", "r²SCAN can choose the wrong magnetic order, or give one to a crystal that really has none."], "caution": "The crystal's structure or ground state is in some doubt; see the notes after the results.", "structure": {"cell": {"a": 15.507, "b": 6.539, "c": 8.465, "beta": 114.43}, "sites": [["Ca", "8f", 0.2262, 0.0899, 0.298], ["V", "8f", 0.1206, 0.3845, 0.8524], ["O", "4e", 0, 0.5373, 0.25], ["O", "8f", 0.0368, 0.0988, 0.314], ["O", "8f", 0.1459, 0.2813, 0.0459], ["O", "8f", 0.1484, 0.2214, 0.7256], ["O", "8f", 0.2002, 0.4194, 0.3922]], "relaxed_in": "r²SCAN", "starting_structure": "a calculated one from the Alexandria database"}, "values": {"gap_slope_with_pressure_meV_per_GPa": -30.5, "gap_slope_with_log_volume_eV": 1.27, "least_direct_gap_slope_with_log_volume_eV": 1.18, "log_moment_slope_with_log_volume": 0.02, "hydrostatic_bulk_modulus_GPa": 41.5}, "ground_state": {"method": "r²SCAN", "program": "dft", "energy_above_hull_meV_per_atom": 33, "band_gap_eV": 2.61, "magnetic_order": "antiferromagnetic", "kind_of_order_is_decided_in_this_method": false}, "notes_on_the_results": {"notes": ["With 2% less and more volume (steps of 0.02 in ln V), and the shape and atoms relaxed, in the same magnetic order, the pressure changes by +0.84 and −0.82 GPa, which is a bulk modulus of 41.5 GPa. Each 1% of volume changes a by 0.44%, b by 0.15% and c by 0.55%, and the angles too.", "The r²SCAN gap changes by −29 meV when squeezed and by +22 meV when stretched, so dE/d ln V is 1.27 eV and dE/dP is −30.5 meV per GPa.", "The least direct gap changes by −27 meV when squeezed and by +20 meV when stretched, so its dE/d ln V is 1.18 eV and its dE/dP is −28.5 meV per GPa.", "The integral of the spin density's size, which is 0.16 μB per atom, changes by −0.04% when squeezed and by +0.03% when stretched, so d ln m/d ln V is 0.02.", "The remaining notes are on the crystal's structure and ground state.", "The magnetic order is undecided, since the lowest states are too close to rank with confidence.", "The gap depends on the order: in r²SCAN and on the same k-points, another state, with a net moment of 2.0 μB per formula unit, has a gap that is 0.05 eV narrower."]}, "run_times": {"this_property": ["r²SCAN relaxation in a fixed cell, 7 runs (26 atoms, 120 k-points, spin-polarised): from 53 s (1 step) to 2.7 min (7 steps) on 16 vCPUs (AMD EPYC), summing to 14 min.", "r²SCAN single point with band energies, 3 runs (26 atoms, 120 k-points, bands at 31 k-points, spin-polarised): 42 to 50 s each on 16 vCPUs (AMD EPYC), summing to 2.3 min.", "Together these used 4.3 vCPU-hours."]}}